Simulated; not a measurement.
{"formula": "Rb3TbHo2Se6", "space_group": "C2/m", "property": "refractive index and optical absorption", "method": {"name": "r²SCAN+rVV10 by independent particles, moved to HSE06's gap, without excitons, local fields, phonons or spin–orbit coupling", "program": "our DFT code", "known_error": "We have no test with 4f electrons held in the core, and in our tests on 54 other crystals with direct gaps over 1.2 eV, it missed the refractive index measured below the gap by 3% on average."}, "notes": ["The 4f electrons of Tb and Ho are held in the core, so every transition from or to them is missing, and the real crystal can absorb light below these onsets.", "The onsets share the error of HSE06's gap. In our tests on six semiconductors with 4f electrons in the core, HSE06's gap was narrower than the measured one, mostly an edge of absorption, by 0.35 eV on average and by up to 0.6.", "Coordinates of k are in the reciprocal axes of the conventional cell.", "The remaining notes are on the crystal's structure and ground state.", "Tb and Ho are calculated as trivalent, with their 4f electrons held in the core, so those moments and levels are left out. Their PAW files are pslibrary's, regenerated with an added f projector that was set by agreement with VASP.", "The gap in r²SCAN+rVV10 is usually too narrow, but the 4f levels that are left out, above all Pr's and Tb's, can really lie inside a wide gap, and make the real one narrower still."], "values": {"refractive_index_at_long_wavelengths": 2.27, "electronic_permittivity": 5.14, "refractive_index_at_589_nm": 2.41, "refractive_index_at_589_nm_by_polarisation": {"perpendicular to the ab plane": 2.31, "along b": 2.45, "along a": 2.45}, "birefringence_at_long_wavelengths": 0.105, "birefringence_at_589_nm": 0.144, "abbe_number": 11, "onset_of_direct_absorption_at_1_per_μm_eV": 3.51, "onset_above_band_gap_eV": 0.81, "onset_of_direct_absorption_at_10_per_μm_eV": 3.59, "direct_absorption_at_589_nm_per_μm": 0, "efficiency_of_an_ideal_solar_cell_0.5_μm_thick_by_direct_absorption_percent": 0.9}, "structure": {"cell": {"a": 7.242, "b": 12.547, "c": 8.254, "beta": 107.01}, "sites": [["Rb", "2a", 0, 0, 0], ["Rb", "4g", 0, 0.3339, 0], ["Tb", "2d", 0, 0.5, 0.5], ["Ho", "4h", 0, 0.1667, 0.5], ["Se", "4i", 0.23, 0, 0.6968], ["Se", "8j", 0.2335, 0.3322, 0.6971]], "relaxed_in": "r²SCAN+rVV10", "starting_structure": "a calculated one from the Alexandria database"}, "ground_state": {"method": "r²SCAN+rVV10", "program": "our DFT code", "energy_above_hull_meV_per_atom": 0, "magnetic_order_without_4f_moments": "none"}, "notes_on_the_results": {"notes": ["Every transition is moved up by 0.51 eV, which makes the least direct gap 3.24 eV, as in HSE06. The band gap in HSE06 is 2.71 eV, and without phonons nothing is absorbed between the two.", "The transition across r²SCAN+rVV10's least direct gap, at a point near k = (0, 0.89, 0), is forbidden or nearly so: its Kane energy 2|p|²/m is under 0.01 eV. The first transition at that point whose mean Kane energy is 1 eV or more lies 0.39 eV higher.", "The polarisations' onsets lie close together: their spread, from where one reaches 1 per μm to where all do, is 0.03 eV.", "Up to 10 eV, the mean ε₂, smoothed by 0.1 eV, has peaks of 8.9 at 4.1 eV, 7.9 at 6.5 eV, 7.7 at 7.4 eV and 3.6 at 9.4 eV.", "Sunlight (AM1.5G) offers 3.9 mA/cm² above the band gap of 2.71 eV, of which a film 500 nm thick on a mirror, with no reflection at its front, absorbs 0.4 by direct transitions. With only the radiative loss of a perfect absorber with that gap, a film's efficiency would be 0.9%. With so indirect a gap a real film also absorbs with a phonon's help, as silicon does, and could be far more efficient."]}, "run_times": {"this_property": ["Our DFT code, HSE06 single point with band energies (12 atoms, 30 k-points, bands at 6 k-points): 4.4 min on 16 vCPUs (Intel Xeon).", "Our DFT code, r²SCAN+rVV10 single point with independent-particle optics (12 atoms, 48 k-points, 157 bands, k·p interpolation between the k-points): 2.8 min on 4 vCPUs (Intel Xeon).", "Our DFT code, r²SCAN+rVV10 single point with independent-particle optics (12 atoms, 48 k-points, 1 k-point for the optics, 42 empty bands): 47 s on 4 vCPUs (Intel Xeon).", "Together these used 84 vCPU-minutes."]}}